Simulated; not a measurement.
{"formula": "BeCdSi2P4", "space_group": "I-4", "property": "surface energy and band edges", "of": {"face": "(1 0 1)", "terminations": ["P, with Si at 0.57 Å beneath it as cut", "Cd, with P at 0.66 Å and Be at 1.20 Å beneath it as cut"]}, "method": {"name": "r²SCAN on a slab", "program": "dft"}, "notes": ["The cut breaks 6.3 Cd–P (2.50 Å), 3.2 Be–P (2.23 Å) and 3.2 Si–P (2.28 Å) bonds per nm², for the two new faces together.", "The slab's two sides differ, so its energy and stress are their means, and any pair of numbers is in the order of the terminations.", "The slab is bare and stoichiometric. A learned potential (PET-OMat) chose its cut.", "The remaining notes are on the crystal's structure and ground state.", "The gap in r²SCAN is typically 20 to 30% too narrow, by our tests."], "caution": "Some of these results are doubtful; see the notes after them.", "structure": {"cell": {"a": 5.376, "c": 10.466}, "sites": [["Be", "2a", 0, 0, 0], ["Cd", "2c", 0, 0.5, 0.25], ["Si", "2b", 0, 0, 0.5], ["Si", "2d", 0, 0.5, 0.75], ["P", "8g", 0.2257, 0.2668, 0.8856]], "relaxed_in": "r²SCAN", "starting_structure": "a calculated one from the Open Quantum Materials Database", "slab": {"atoms": 40, "thickness_A": 23.9, "surface_cell": {"a": 5.38, "b": 6.47, "gamma": 114.6}}}, "values": {"mean_surface_energy_J_per_m2": null, "ionisation_energy_eV": null, "electron_affinity_eV": null}, "ground_state": {"method": "r²SCAN", "program": "dft", "energy_above_hull_meV_per_atom": 48, "magnetic_order": "none"}, "notes_on_the_results": {"notes": ["As cut, the slab has an electric field inside, from a polar cut or from charge that passes between its sides, and it wasn't relaxed. Another termination of this face needn't have one. Such a field tilts a slab's levels, and makes its energy depend on its thickness. So its figures are unreliable, and none is given as a value."], "on_the_method": {"known_error": "None applies, since it gives no value."}}, "run_times": {"this_property": ["The learned potential PET-OMat, first guess at the structure, which DFT may not use (8 atoms): 11 s on 4 vCPUs (AMD EPYC).", "The learned potential PET-OMat, screening and relaxations of candidate slabs, 4 runs (at most 128 atoms): from 57 s (1 face) to 5.5 min (13 faces) on 16 vCPUs (AMD EPYC), summing to 8.5 min.", "r²SCAN relaxation in a fixed cell, 2 runs (cell with vacuum): 39 s (24 atoms, 9 k-points, 5 steps) and 55 s (32 atoms, 6 k-points, 6 steps) on 4 vCPUs (Intel Xeon).", "r²SCAN single point, 4 runs: from 10 s (8 atoms, 72 k-points) to 46 s (24 atoms, 16 k-points, cell with vacuum) on 4 vCPUs (Intel Xeon), summing to 1.8 min.", "r²SCAN relaxation in a fixed cell, 6 runs (cell with vacuum): from 13 s (48 atoms, 6 k-points, 6 steps) to 2.4 min (64 atoms, 15 k-points, 7 steps) on 16 vCPUs, summing to 5.7 min.", "r²SCAN single point, 24 runs: from 7 s (48 atoms, 6 k-points, cell with vacuum) to 5.2 min (80 atoms, 54 k-points, cell with vacuum) on 16 vCPUs, summing to 19 min.", "r²SCAN single point, 4 runs: from 15 s (8 atoms, 96 k-points) to 41 s (32 atoms, 6 k-points, cell with vacuum) on 4 vCPUs (Intel Xeon), summing to 87 s.", "r²SCAN single point with band energies, 4 runs (cell with vacuum): from 24 s (40 atoms, 16 k-points, bands at 20 k-points) to 2.9 min (64 atoms, 18 k-points, bands at 22 k-points) on 16 vCPUs, summing to 5.9 min.", "r²SCAN single point with band energies, 2 runs (8 atoms, bands at 1 k-point): 6 s (4×4×4 k-mesh) and 7 s (75 k-points) on 4 vCPUs (Intel Xeon).", "HSE06 single point with band energies (8 atoms, 75 k-points, bands at 3 k-points): 10 s on 16 vCPUs (Intel Xeon).", "HSE06 single point, 4 runs (cell with vacuum): from 29 s (24 atoms, 4 k-points) to 2.2 min (48 atoms, 6 k-points) on 16 vCPUs, summing to 4.8 min.", "Together these used 12 vCPU-hours.", "These runs were for 7 cuts of its faces together."]}}